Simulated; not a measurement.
{"formula": "Sc4GeAs2Se", "space_group": "P2/m", "property": "relaxed structure and formation energy", "method": {"name": "r²SCAN", "program": "dft", "known_error": "On compounds other than oxides and halides in our tests, it missed measured formation enthalpies by 0.06 eV per atom and volumes by 1.6% on average. Its competing phases and elements may have used any of our builds. Put on one zero, their energies agreed within 0.13 meV per atom in nine of ten, but about one magnetic run in fifty ended in another state."}, "notes": ["A learned potential took the relaxation's first steps, and DFT finished it. No distortion of lower symmetry was looked for, except any that an order of spins or orbitals brings, so the crystal may be unstable against one.", "The hull is built from a list of measured and predicted phases of these elements, in the same method. Most of those were relaxed by a learned potential and then loosely by DFT, which in a few left the potential's cell as it was.", "In our tests the cohesive energies of 22 transition metals missed by 0.4 eV per atom on average, and a compound carries its elements' errors in proportion.", "The states at the Fermi level are averaged over about 0.1 eV.", "A label such as Sc1 counts that element's sites, in the structure's order.", "The formation energy is relative to hcp Sc (ferromagnetic in r²SCAN, unlike the real metal; the moments lower that metal by about 40 meV per Sc atom), diamond Ge, black As (not its usual form) and trigonal Se.", "Our list of phases has no other structure of this formula, so none was compared."], "structure": {"cell": {"a": 6.71, "b": 3.867, "c": 6.737, "beta": 109.24}, "sites": [["Sc", "2m", 0.2556, 0, 0.7598], ["Sc", "2n", 0.2519, 0.5, 0.2475], ["Ge", "1a", 0, 0, 0], ["As", "1e", 0.5, 0.5, 0], ["As", "1g", 0.5, 0, 0.5], ["Se", "1f", 0, 0.5, 0.5]], "relaxed_in": "r²SCAN", "before_relaxation": {"source": "a calculated one from the Alexandria database", "space_group": "P2/m", "cell": {"a": 6.732, "b": 3.865, "c": 6.756, "beta": 109.17}, "sites": [["Sc", "2m", 0.2555, 0, 0.7587], ["Sc", "2n", 0.2526, 0.5, 0.2487], ["Ge", "1a", 0, 0, 0], ["As", "1e", 0.5, 0.5, 0], ["As", "1g", 0.5, 0, 0.5], ["Se", "1f", 0, 0.5, 0.5]]}}, "values": {"formation_energy_eV_per_atom": -1.506, "energy_above_hull_meV_per_atom": 15, "cohesive_energy_eV_per_atom": 5.04, "band_gap_eV": 0.0, "states_at_fermi_level_per_eV_per_atom": 0.15, "unenhanced_sommerfeld_coefficient_mJ_per_K2_per_mol_of_atoms": 0.36, "density_g_per_cm3": 4.84, "volume_Å3_per_atom": 20.63, "magnetic_order": "none", "dimensions_of_bonding": 3, "is_polar": false, "nearest_neighbours_Å": {"Sc–As": 2.7, "Sc–Ge": 2.72, "Sc–Se": 2.76}, "neighbours": {"Sc1": "3 As (2 at 2.70 and 1 at 2.76 Å), 1 Ge at 2.72 Å and 2 Se at 2.79 Å", "Sc2": "3 As (1 at 2.72 and 2 at 2.75 Å), 2 Ge at 2.74 Å and 1 Se at 2.76 Å [ScAs₃Se, with angles of 89, 90, 91 and 180°]", "Ge": "6 Sc (2 at 2.72 and 4 at 2.74 Å) [octahedron]", "As1": "6 Sc (4 at 2.70 and 2 at 2.72 Å)", "As2": "6 Sc (4 at 2.75 and 2 at 2.76 Å)", "Se": "6 Sc (2 at 2.76 and 4 at 2.79 Å)"}, "shortest_distances_of_other_pairs_Å": {"Sc–Sc": 3.77, "Ge–Ge": 3.87}, "lowest_mixture_of_other_formulas": [{"formula": "Sc6As5Se", "space_group": "C2/m", "share_of_atoms": 0.6, "formation_energy_eV_per_atom": -1.673, "structure_is_from": "Alexandria"}, {"formula": "Sc3GeSe2", "space_group": "Immm", "share_of_atoms": 0.225, "formation_energy_eV_per_atom": -1.603, "structure_is_from": "OQMD"}, {"formula": "ScGe", "space_group": "Cmcm", "share_of_atoms": 0.175, "formation_energy_eV_per_atom": -0.895, "structure_is_from": "the Materials Project"}], "energy_above_that_mixture_meV_per_atom": 15}, "notes_on_the_results": {"notes": ["Through its 3 As and 2 Se, Sc1 shares edges with 8 Sc, and corners with 9 Sc (Sc–As/Se–Sc 89 to 180°). Through its 3 As and 1 Se, Sc2 shares edges with 5 Sc, and corners with 10 Sc (Sc–As/Se–Sc 89 to 180°). That count leaves out Ge.", "No lower state came from starting with parallel spins.", "Its electrons could fill whole bands, but these overlap the next by at least 1.51 eV."]}, "run_times": {"relaxation_and_ground_state": ["The learned potential PET-MAD, first guess at the structure, which DFT may not use (8 atoms): 15 s on 4 vCPUs (AMD EPYC).", "r²SCAN single point, 2 runs (8 atoms): 10 s (224 k-points, light settings) and 11 s (54 k-points, spin-polarised) on 4 vCPUs (AMD EPYC).", "r²SCAN single point, 3 runs (8 atoms): from 8 s (224 k-points, spin-polarised, light settings) to 10 s (560 k-points) on 16 vCPUs (AMD EPYC), summing to 27 s.", "r²SCAN relaxation (8 atoms, 240 k-points, 5 steps): 10 s on 16 vCPUs (AMD EPYC).", "r²SCAN single point with band energies (8 atoms, 250 k-points, bands at 384 k-points): 11 s on 16 vCPUs (AMD EPYC).", "Together these used 15 vCPU-minutes."]}}